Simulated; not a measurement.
{"formula": "Y2RhBi", "space_group": "P2_1/m", "property": "relaxed structure and formation energy", "method": {"name": "r²SCAN+rVV10", "program": "our DFT code"}, "notes": ["A learned potential took the relaxation's first steps, and DFT finished it. No distortion of lower symmetry was looked for, except any that an order of spins or orbitals brings, so the crystal may be unstable against one.", "The values with spin–orbit coupling rest on a further run, with no atom moved. All the others leave it out. In our tests on six compounds, our DFT code and VASP differed by 0.01 eV per atom on average in the coupling's effect on the formation energy.", "The hull is built from a list of measured and predicted phases of these elements, in the same method. Most of those were relaxed by a learned potential and then loosely by DFT, which in a few left the potential's cell as it was.", "In our tests the cohesive energies of 22 transition metals missed by 0.4 eV per atom on average, and a compound carries its elements' errors in proportion.", "Without spin–orbit coupling, which lowers free atoms of Tl, Pb, Bi and Po, the cohesive energy is too high.", "The states at the Fermi level are averaged over about 0.1 eV.", "A label such as Y1 counts that element's sites, in the structure's order.", "The formation energy is relative to hcp Y (ferromagnetic in r²SCAN+rVV10, unlike the real metal; the moments lower that metal by about 40 meV per Y atom), fcc Rh and rhombohedral Bi.", "Our list of phases has no other structure of this formula, so none was compared."], "structure": {"cell": {"a": 6.194, "b": 4.287, "c": 8.158, "beta": 111.65}, "sites": [["Y", "2e", 0.163, 0.25, 0.3978], ["Y", "2e", 0.7551, 0.25, 0.9537], ["Rh", "2e", 0.1197, 0.25, 0.7917], ["Bi", "2e", 0.6074, 0.25, 0.2921]], "relaxed_in": "r²SCAN+rVV10", "before_relaxation": {"source": "a calculated one from the Alexandria database", "space_group": "P2_1/m", "cell": {"a": 6.253, "b": 4.341, "c": 8.181, "beta": 111.54}, "sites": [["Y", "2e", 0.1618, 0.25, 0.3983], ["Y", "2e", 0.7565, 0.25, 0.9522], ["Rh", "2e", 0.1204, 0.25, 0.792], ["Bi", "2e", 0.6058, 0.25, 0.2917]]}}, "values": {"formation_energy_eV_per_atom": -0.916, "energy_above_hull_meV_per_atom": 86, "cohesive_energy_eV_per_atom": 5.18, "band_gap_eV": 0.0, "states_at_fermi_level_per_eV_per_atom": 0.2, "unenhanced_sommerfeld_coefficient_mJ_per_K2_per_mol_of_atoms": 0.46, "density_g_per_cm3": 8.08, "volume_Å3_per_atom": 25.17, "magnetic_order": "none", "formation_energy_with_spin_orbit_eV_per_atom": -0.899, "band_gap_with_spin_orbit_eV": 0.0, "states_at_fermi_level_with_spin_orbit_per_eV_per_atom": 0.18, "dimensions_of_bonding": 3, "is_polar": false, "nearest_neighbours_Å": {"Y–Rh": 2.84, "Rh–Bi": 2.96}, "neighbours": {"Y1": "3 Rh (2 at 2.84 and 1 at 3.32 Å), 4 Bi (1 at 3.17 and 3 at 3.22 Å) and 1 Y at 3.57 Å", "Y2": "4 Rh (2 at 2.88, 1 at 3.01 and 1 at 3.66 Å), 3 Bi (1 at 3.21 and 2 at 3.22 Å) and 3 Y (2 at 3.56 and 1 at 3.57 Å)", "Rh": "7 Y at 2.84 to 3.66 Å and 2 Bi at 2.96 Å", "Bi": "2 Rh at 2.96 Å and 7 Y (1 at 3.17, 1 at 3.21 and 5 at 3.22 Å)"}, "lowest_mixture_of_other_formulas": [{"formula": "YBi", "space_group": "Fm-3m", "share_of_atoms": 0.5, "formation_energy_eV_per_atom": -1.141, "structure_is_from": "the Materials Project"}, {"formula": "YRh", "space_group": "Pm-3m", "share_of_atoms": 0.5, "formation_energy_eV_per_atom": -0.863, "structure_is_from": "the Materials Project"}], "energy_above_that_mixture_meV_per_atom": 86}, "notes_on_the_results": {"notes": ["No lower state came from starting with parallel spins.", "It has no gap, as the valence and conduction bands overlap, by at least 0.60 eV.", "With spin–orbit coupling it has no gap, as the valence and conduction bands overlap by at least 0.48 eV. Without it there is none, as they overlap by at least 0.60 eV. The two overlaps come from different k-points, so a change in them needn't all be the coupling's."], "on_the_method": {"known_error": "On compounds with a large volume per atom in our tests, it missed measured formation enthalpies by 0.06 eV per atom and volumes by 1.7% on average. Its competing phases and elements may have used any of our builds. Put on one zero, their energies agreed within 0.13 meV per atom in nine of ten, but about one magnetic run in fifty ended in another state."}}, "run_times": {"relaxation_and_ground_state": ["The learned potential PET-MAD, first guess at the structure, which DFT may not use (8 atoms): 11 s on 4 vCPUs (AMD EPYC).", "Our DFT code, r²SCAN+rVV10 single point, 2 runs (8 atoms): 8 s (50 k-points, spin-polarised) and 9 s (168 k-points, light settings) on 4 vCPUs (AMD EPYC).", "Our DFT code, r²SCAN+rVV10 single point, 3 runs (8 atoms): from 8 s (168 k-points, spin-polarised, light settings) to 18 s (432 k-points) on 16 vCPUs (Intel Xeon), summing to 36 s.", "Our DFT code, r²SCAN+rVV10 relaxation (8 atoms, 200 k-points, 7 steps): 11 s on 16 vCPUs (AMD EPYC).", "Our DFT code, r²SCAN+rVV10 single point with band energies, 4 runs (8 atoms, 240 k-points): from 8 s (bands at 39 k-points) to 35 s (bands at 1,042 k-points) on 16 vCPUs, summing to 63 s.", "Our DFT code, r²SCAN+rVV10 single point with density of states (8 atoms, 96 k-points, 768-point k-mesh for the density of states): 16 s on 16 vCPUs (Intel Xeon).", "Our DFT code, r²SCAN+rVV10+SOC single point with density of states (8 atoms, 96 k-points, 768-point k-mesh for the density of states): 24 s on 16 vCPUs (AMD EPYC).", "Our DFT code, r²SCAN+rVV10+SOC single point with band energies (8 atoms, 96 k-points, bands at 15 k-points): 12 s on 16 vCPUs (AMD EPYC).", "Together these used 45 vCPU-minutes."]}}